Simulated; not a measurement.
{"title": "C₃H₇* → H* + C₃H₆(g), at the two atoms of one dimer (Si–C₃H₇ and Si–H) on Si(001)-2×1", "sort": "β-hydride elimination", "process": "epitaxy on Si from the vapour, or its doping, pretreatment or contamination", "equation": "C₃H₇* → H* + C₃H₆(g)", "surface": "Si(001)-2×1: rows of dimers, eight to a cell. It is clean but for the reacting site. The site is the two atoms of one dimer (Si and Si), of which the first bears C₃H₇ and the second H. In the equation, * marks a group on the surface.", "series": [{"series": "β-hydride elimination, as the reaction changes (crystal: Si; face: (001)-2×1; cover of the other sites: none; site: the two atoms of one dimer; other atom's group: H)", "what_changes": "the reaction", "here": "C₃H₇* → H* + C₃H₆(g), at the two atoms of one dimer (Si–C₃H₇ and Si–H)"}, {"series": "β-hydride elimination, as the crystal changes (reaction: C₃H₇* → H* + C₃H₆(g); face: (001)-2×1; cover of the other sites: none; site: the two atoms of one dimer; other atom's group: H)", "what_changes": "the crystal", "here": "Si, at the two atoms of one dimer (Si–C₃H₇ and Si–H)"}, {"series": "β-hydride elimination, as the cover of the other sites changes (reaction: C₃H₇* → H* + C₃H₆(g); crystal: Si; face: (001)-2×1; other atom's group: H; at the two atoms of one dimer (Si–C₃H₇ and Si–H))", "what_changes": "the cover of the other sites", "here": "none"}, {"series": "β-hydride elimination, as the top layers change (reaction: C₃H₇* → H* + C₃H₆(g); crystal: Si; face: (001)-2×1; cover of the other sites: none; site: the two atoms of one dimer; other atom's group: H)", "what_changes": "the top layers", "here": "the crystal's own, at the two atoms of one dimer (Si–C₃H₇ and Si–H)"}], "method": {"slab": "The slab has 7 atomic layers, and was built at the bulk's r²SCAN+rVV10 lattice constants. Its lowest two layers are held, as is the underside's ending of H. The top's reconstruction and cover were chosen, and weren't tested against others. For this record DFT relaxed all but the 64 held atoms of the slab's 155 (Si₁₁₂C₃H₄₀), in a periodic cell of 15.37 by 15.37 Å at 90° (2.36 nm²) that is 25 Å high.", "dft": "Plane-wave PAW DFT in our DFT code, with a cutoff of 510 eV (around which the plane waves fade out), the single k-point (0.25, 0.25), Gaussian smearing of 0.02 eV and a dipole correction. Each gas is one molecule in a box, at the same cutoff. Structures were converged on r²SCAN+rVV10's own forces, to 0.03 eV/Å unless a doubt says otherwise, by our optimiser, in which a learned potential only chooses the next point. Each energy is then a single point with a search for lower electronic states, magnetic ones included. The values in HSE06-D3(BJ), rev-vdW-DF2 and RPBE are such single points on r²SCAN+rVV10's structures, and not those methods' own minima or saddles. RPBE has no dispersion term, so can put a state that dispersion binds, as it does a large adsorbed molecule, far too high.", "search": "Paths were searched with the potential PET-MAD (PET-MAD-S 1.6, learned from r²SCAN without spin), with D3(BJ) added. From 4 choices of reacting atoms it relaxed 290 poses with the bonds half made, tried to climb from 20 of them to saddles, and drove the bonds from 30 other starts, and found 15 paths, repeats included. The choices were of these sorts: the group's β H atom goes to the Si atom that bore the alkyl; the group's β H atom goes to a surface Si atom that is two bonds from its site; the group's β H atom goes to a surface Si atom that is three or more bonds from its site. 2 of the lowest paths were then tried in DFT. A path, or another reaction altogether, may exist.", "zero_point_terms": "They are harmonic, from the vibrations of 15 atoms at and around the reacting bonds, with all the others held. Each is for r²SCAN+rVV10's own states, and needn't suit a method whose value is between others.", "warnings": "The optimiser's points go through the program's interface for dynamics, which can warn of a trajectory's energy whenever the search jumps to an unrelated structure. A real change of electronic state at a given structure shows against its single point, and is then listed as a doubt."}, "known_errors": ["Too few measurements were found to check this sort of step. Against 2 barriers to ethylene's leaving from ethyl groups on Si(001), with and without Ge, with zero-point terms added and the lowest of our mechanisms for each, r²SCAN+rVV10 was off by 0.06 eV on average (3% of their mean size), and too high in 1. On the same structures the error was 0.17 eV (9%) in HSE06-D3(BJ), 0.16 eV (8%) in rev-vdW-DF2, 0.59 eV (31%) in RPBE. Both references rest on desorption peaks with an assumed prefactor, and are uncertain by about 15%.", "In 94 random steps of this kind, a second search with two to four times the tries found a path more than 0.1 eV lower, or one with no barrier, in 6, where barriers averaged 1.0 eV. Six slower ones hadn't ended, and neither search can find a mechanism that wasn't among its routes.", "On our structures, mostly of non-metals, VASP's single points repeated 133 of r²SCAN+rVV10's barriers to 0.008 eV on average (1% of their mean size), and 159 reaction energies to 0.012 eV (1%). A finer k-mesh moved such values by under 0.01 eV on average (under 1%), and by 0.17 eV at most.", "Energies are electronic ones, extrapolated to no smearing, with no zero-point, thermal or entropy terms and no spin–orbit coupling. They hold for this slab and coverage, and the slab's size wasn't varied for this case."], "reacting_bonds": {"where_the_product's_search_began": "the group's β H atom goes to the Si atom that bore the alkyl", "bonds_to_form": ["H152–Si11"], "bonds_to_break": ["C147–H152", "Si11–C146"], "bonds_free_to_break_or_stay": ["Si11–C147"]}, "outcome": "No path for this step was found, so the barrier is unknown. One search ended thus: “What was to leave only moved into another bond.” The product is the lowest that a separate search with the potential found, relaxed by DFT.", "values": [{"quantity": "barrier", "definition": "No path was found.", "eV": null}, {"quantity": "reaction energy", "definition": "The energy of the products apart less that of the surface before the step. It's negative where the step releases energy. The surface after is the lowest of 2 relaxed forms.", "eV": {"r²SCAN+rVV10": 1.64, "HSE06-D3(BJ)": 1.77, "rev-vdW-DF2": 1.53, "RPBE": 0.95}, "agreement": "The slab's 3 methods with dispersion agree on the sign, and span 0.24 eV, or 15% of r²SCAN+rVV10's value. RPBE, without dispersion, has the same sign as r²SCAN+rVV10.", "zero_point_term_to_add_eV": {"r²SCAN+rVV10": -0.17}}], "notes": ["HSE06-D3(BJ)'s values are less sure, since the program warned of the surface before the step and the surface after the step (dispersion reference change)."], "states": {"about": "All of these are r²SCAN+rVV10's, unless a key names another method. An atom's number is its place in the cell, and a bonded neighbour is any atom within about 1.3 times the sum of the covalent radii, which at a saddle can be a mere contact. Energies count from the surface before the step, with any arriving gas far away. Stiff vibrations are the harmonic ones above 1300 cm⁻¹, of the atoms around the reacting bonds alone. Bader's charges are left out where their basins were doubtful, and on a slab with covalent bonds between like atoms, where their signs can mislead. Löwdin's are on another scale, and are too positive by the electrons that their orbitals miss, as their mean shows. A slab's gap and edges are those of the whole thin slab at its k-points, surface states and underside included, so they aren't the material's own. Those points omit Γ, so they can overstate even the slab's gap, and serve only to compare states. Where a molecule has no bound empty level, its LUMO is a state of its box. The dipole is the whole cell's, and is positive where its positive end is on top.", "in_order": [{"state": "the surface before the step", "is": "a minimum", "energy_eV": 0.0, "lengths_Å": {"H152–Si11": 3.0, "C147–H152": 1.1, "Si11–C146": 1.89, "Si11–C147": 2.85}, "bonded_neighbours_Å": {"Si11": "C146 1.89, Si23 2.37, Si27 2.37, Si12 2.40", "C146": "H154 1.10, H155 1.10, C147 1.53, Si11 1.89", "C147": "H152 1.10, H153 1.10, C148 1.52, C146 1.53", "H152": "C147 1.10"}, "loewdin_charges_e": {"Si11": 0.37, "C146": -0.52, "C147": -0.23, "H152": 0.16, "mean of all atoms": 0.04}, "gap_eV": {"r²SCAN+rVV10": 0.64, "HSE06-D3(BJ)": 1.02}, "band_edges_from_the_vacuum_eV": {"r²SCAN+rVV10": {"highest_filled": -5.2, "lowest_empty": -4.55}, "HSE06-D3(BJ)": {"highest_filled": -5.37, "lowest_empty": -4.35}}, "dipole_e_Å": -0.09}, {"state": "the surface after the step", "is": "a minimum", "lengths_Å": {"H152–Si11": 1.49}, "stiff_vibrations_per_cm": [2162, 2172], "bonded_neighbours_Å": {"Si11": "H152 1.49, Si23 2.36, Si27 2.36, Si12 2.40", "H152": "Si11 1.49"}, "loewdin_charges_e": {"Si11": 0.18, "H152": -0.04, "mean of all atoms": 0.04}, "gap_eV": {"r²SCAN+rVV10": 0.64, "HSE06-D3(BJ)": 1.02}, "band_edges_from_the_vacuum_eV": {"r²SCAN+rVV10": {"highest_filled": -5.32, "lowest_empty": -4.68}, "HSE06-D3(BJ)": {"highest_filled": -5.48, "lowest_empty": -4.46}}, "dipole_e_Å": -0.26}, {"state": "the leaving gas", "is": "a molecule of C₃H₆", "bonded_neighbours_Å": {"C146": "H154 1.08, H155 1.08, C147 1.33", "C147": "H153 1.09, C146 1.33, C148 1.49"}, "loewdin_charges_e": {"C146": -0.33, "C147": -0.09, "mean of all atoms": 0.04}, "homo_lumo_gap_eV": {"r²SCAN+rVV10": 6.02, "HSE06-D3(BJ)": 6.6}}]}, "structures": {"about": "Positions in Å of the reacting groups and the atoms that hold them, with the vacuum along +z. The slab is periodic in its plane, so two bonded atoms may be printed a cell apart. The minima and saddles are r²SCAN+rVV10's.", "the surface before the step": "Si11 8.46 7.69 15.04; Si12 10.86 7.69 14.99; Si23 7.80 5.82 13.75; Si27 7.80 9.56 13.75; C146 7.63 7.69 16.74; C147 6.10 7.69 16.64; C148 5.41 7.69 17.99; H149 4.32 7.70 17.88; H150 5.68 6.81 18.57; H151 5.69 8.57 18.58; H152 5.78 8.57 16.06; H153 5.78 6.82 16.06; H154 7.98 6.81 17.29; H155 7.98 8.56 17.30", "the surface after the step": "Si11 8.47 7.69 15.01; Si12 10.88 7.69 14.98; Si23 7.80 5.80 13.76; Si27 7.80 9.57 13.76; H152 7.90 7.69 16.38"}, "run_times": ["relaxations with the learned potential PET-MAD and D3(BJ) (155 atoms): 81 s on 8 vCPUs (AMD EPYC).", "r²SCAN+rVV10 relaxation in our DFT code, with the learned potential PET-MAD choosing the steps, 6 runs (146 to 155 atoms): 56 to 179 s each on 16 vCPUs (AMD EPYC, Intel Xeon).", "r²SCAN+rVV10 single point in our DFT code, with a search for lower electronic states, 6 runs (146 to 155 atoms): 121 to 422 s each on 16 vCPUs (AMD EPYC, AMD EPYC 9755, Intel Xeon).", "search for the step's paths with the learned potential PET-MAD and D3(BJ), 2 runs (155 atoms): 3,479 to 3,653 s each on 16 vCPUs (AMD EPYC).", "r²SCAN+rVV10 search for saddles and their ends in our DFT code, with the learned potential PET-MAD choosing the steps, 2 runs (155 atoms): 3,008 to 3,122 s each on 16 vCPUs (Intel Xeon).", "search for the lowest product with the learned potential PET-MAD and D3(BJ) (155 atoms): 345 s on 16 vCPUs (AMD EPYC).", "r²SCAN+rVV10 relaxation of a molecule in our DFT code, with the learned potential PET-MAD choosing the steps (9 atoms): 20 s on 8 vCPUs (AMD EPYC).", "r²SCAN+rVV10 single point of a molecule in our DFT code, with a search for lower electronic states (9 atoms): 29 s on 8 vCPUs (AMD EPYC).", "rev-vdW-DF2 single point of a molecule in our DFT code, with a search for lower electronic states (9 atoms): 31 s on 8 vCPUs (Intel Xeon).", "RPBE single point of a molecule in our DFT code, with a search for lower electronic states (9 atoms): 19 s on 8 vCPUs (Intel Xeon).", "HSE06-D3(BJ) single point of a molecule in our DFT code, with a search for lower electronic states (9 atoms): 39 s on 8 vCPUs (Intel Xeon).", "rev-vdW-DF2 single point in our DFT code, with a search for lower electronic states, 2 runs (146 to 155 atoms): 108 to 159 s each on 16 vCPUs (AMD EPYC, Intel Xeon).", "RPBE single point in our DFT code, with a search for lower electronic states, 2 runs (146 to 155 atoms): 86 to 107 s each on 16 vCPUs (AMD EPYC, Intel Xeon).", "HSE06-D3(BJ) single point in our DFT code, with a search for lower electronic states, 2 runs (146 to 155 atoms): 549 to 835 s each on 16 vCPUs (AMD EPYC, Intel Xeon).", "r²SCAN+rVV10 force constants by finite differences in our DFT code, 2 runs (146 to 155 atoms): 510 to 1,209 s each on 16 vCPUs (AMD EPYC, Intel Xeon).", "r²SCAN+rVV10 force constants by finite differences in our DFT code (9 atoms): 332 s on 8 vCPUs (Intel Xeon)."]}